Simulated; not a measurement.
{"formula": "SrTiO3", "space_group": "P6_3/mmc", "property": "electric field gradients and quadrupole couplings", "method": {"name": "r²SCAN", "program": "dft", "known_error": "In our tests on 74 crystals, 83 quadrupole couplings of various elements lay typically 10% from the measured ones, and within 25% four times in five, though small ones can be far off."}, "notes": ["The gradients are for atoms at rest. Vzz is the tensor's principal value of largest size. A coupling is the size of eQVzz/h, for the isotope's tabulated quadrupole moment Q (Stone, IAEA, INDC(NDS)-0833, 2021). A site's number counts its element's sites in the structure's order.", "The remaining notes are on the crystal's structure and ground state.", "The gap in r²SCAN is typically 20 to 30% too narrow, by our tests."], "caution": "The crystal's structure or ground state is in some doubt; see the notes after the results.", "values": {"sites": {"Sr1": {"Vzz_1e21_V_per_m2": 1.51, "asymmetry": 0.0, "isotope": "87Sr", "quadrupole_coupling_size_MHz": 11.1, "highest_NQR_line_MHz": 1.86}, "Sr2": {"Vzz_1e21_V_per_m2": 0.043, "asymmetry": 0.0, "isotope": "87Sr", "quadrupole_coupling_size_MHz": 0.32, "highest_NQR_line_MHz": 0.053}, "Ti1": {"Vzz_1e21_V_per_m2": 0.013, "asymmetry": 0.0, "Vzz_axis": "along c", "isotope": "49Ti", "quadrupole_coupling_size_MHz": 0.078, "highest_NQR_line_MHz": 0.017}, "Ti2": {"Vzz_1e21_V_per_m2": -0.13, "asymmetry": 0.0, "Vzz_axis": "along c", "isotope": "49Ti", "quadrupole_coupling_size_MHz": 0.775, "highest_NQR_line_MHz": 0.166}, "O1": {"Vzz_1e21_V_per_m2": -1.94, "asymmetry": 0.3, "isotope": "17O", "quadrupole_coupling_size_MHz": 1.2, "highest_NQR_line_MHz": 0.354}, "O2": {"Vzz_1e21_V_per_m2": 0.79, "asymmetry": 0.53, "isotope": "17O", "quadrupole_coupling_size_MHz": 0.486, "highest_NQR_line_MHz": 0.139}}}, "structure": {"cell": {"a": 5.576, "c": 13.743}, "sites": [["Sr", "2b", 0, 0, 0.25], ["Sr", "4f", "1/3", "2/3", 0.1037], ["Ti", "2a", 0, 0, 0], ["Ti", "4f", "1/3", "2/3", 0.6532], ["O", "6h", 0.5112, 0.0224, 0.25], ["O", "12k", 0.1644, 0.3288, 0.582]], "relaxed_in": "r²SCAN", "starting_structure": "a calculated one from the Materials Project"}, "ground_state": {"method": "r²SCAN", "program": "dft", "energy_above_hull_meV_per_atom": 47, "magnetic_order": "none"}, "notes_on_the_results": {"notes": ["The remaining notes are on the crystal's structure and ground state.", "The crystal lies 47 meV per atom above another structure of this formula, one from the Materials Project in space group I4/mcm."]}, "run_times": {"this_property": ["r²SCAN single point with electric field gradients (30 atoms, 147 k-points): 20 s on 4 vCPUs (AMD EPYC)."]}}